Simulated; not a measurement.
{"material": "amorphous Zr₅₁Pb₄₉ oxide", "nominal_atomic_percent": {"O": 60.16, "Pb": 19.52, "Zr": 20.32}, "how_its_cells_were_made": "The learned potential PET-MAD-S 1.6 cooled 6 melts of about 98 atoms (starting temperature 3900 to 4400 K) at 87 to 96 K/ps, with its pressure corrected to DFT's, to 45% of their starting temperature, and then to 300 K in a few ps. VASP, in r²SCAN+rVV10 without spin, then relaxed each glass's atoms and volume at 0 K. Springs kept the hot anions from pairing. So fast a quench leaves more disorder than a real glass has, and the composition may really crystallise or unmix.", "cell": "Number 6 of 6. One cell's values scatter about the glass's.", "atoms_in_the_cell": {"O": 59, "Pb": 19, "Zr": 20}, "structure": {"method": "A learned potential's quench, last relaxed in r²SCAN+rVV10 by our DFT code.", "cubic_cell_side_angstrom": 11.974, "positions_angstrom": {"O": [[4.48, 0.16, 8.74], [2.37, 0.36, 4.86], [1.14, 1.61, 11.36], [9.15, 5.64, 9.2], [4.7, 0.96, 3.31], [10.88, 9.47, 1.77], [8.14, 6.87, 7.09], [5.02, 4.07, 9.68], [3.9, 8.39, 6.96], [9.62, 6.0, 2.24], [11.62, 11.47, 0.29], [1.7, 10.47, 2.43], [9.36, 5.06, 11.74], [6.75, 9.19, 7.09], [10.64, 1.97, 9.86], [9.01, 10.22, 5.14], [8.08, 3.93, 5.14], [1.41, 0.65, 8.95], [7.75, 7.0, 0.31], [5.23, 11.45, 5.75], [4.22, 1.84, 10.8], [1.85, 10.68, 6.64], [6.09, 4.12, 0.26], [6.18, 2.21, 8.7], [0.66, 1.22, 2.19], [4.0, 9.77, 4.07], [6.51, 0.59, 11.16], [11.13, 11.78, 7.1], [11.94, 1.33, 5.28], [4.66, 6.89, 11.31], [8.98, 1.15, 6.06], [6.87, 6.06, 2.62], [8.85, 6.99, 4.46], [11.0, 7.3, 11.77], [10.66, 7.7, 9.18], [9.23, 9.22, 11.06], [8.25, 2.72, 10.98], [2.41, 3.51, 9.17], [11.84, 10.54, 4.34], [5.88, 2.23, 5.91], [7.28, 7.8, 9.91], [11.69, 4.37, 10.4], [11.35, 10.66, 9.89], [5.82, 8.72, 1.61], [10.62, 5.29, 5.79], [11.02, 3.66, 3.44], [5.16, 9.8, 10.9], [9.04, 3.26, 8.1], [1.19, 9.46, 11.24], [10.14, 0.4, 3.15], [0.1, 5.79, 7.95], [2.95, 11.48, 11.75], [6.39, 8.46, 4.59], [3.06, 1.86, 6.89], [1.53, 8.42, 5.14], [8.44, 3.6, 2.47], [0.03, 2.51, 7.68], [8.84, 0.26, 8.88], [10.39, 8.21, 6.42]], "Pb": [[2.68, 1.52, 1.01], [6.14, 7.15, 8.19], [9.87, 9.97, 8.45], [10.31, 2.28, 1.81], [5.73, 10.89, 3.02], [0.62, 6.57, 9.94], [8.46, 8.03, 2.35], [2.83, 9.36, 0.72], [11.4, 8.16, 4.37], [3.94, 4.85, 11.42], [0.65, 4.37, 6.46], [11.32, 5.45, 0.98], [8.93, 0.42, 11.07], [1.07, 2.55, 3.86], [6.78, 0.27, 7.59], [1.75, 8.6, 7.36], [5.09, 7.23, 3.1], [7.53, 2.0, 4.26], [7.06, 3.99, 7.17]], "Zr": [[9.44, 4.96, 4.1], [11.08, 9.41, 11.73], [9.67, 3.85, 10.05], [0.71, 2.66, 9.71], [0.99, 11.57, 10.67], [10.14, 6.49, 7.48], [2.05, 10.32, 4.47], [4.76, 11.72, 10.62], [5.12, 9.43, 5.91], [10.07, 1.52, 7.83], [9.1, 7.12, 10.67], [8.23, 8.43, 5.73], [4.0, 2.31, 8.74], [6.25, 2.66, 10.75], [6.07, 8.15, 11.6], [4.29, 1.13, 5.23], [11.75, 11.25, 2.31], [7.71, 4.99, 1.2], [1.25, 0.63, 6.8], [10.28, 11.79, 5.14]]}}, "density": {"method": "The volume that VASP's r²SCAN+rVV10 gave after the learned potential's quench.", "known_error": "It was 4% from the measured density (root mean square) in 45 oxide glasses and dense films.", "g_per_cm3": 6.49}, "thermal_conductivity": {"method": "Calculated by the harmonic theory of Allen and Feldman, in r²SCAN+rVV10 without spin, by our plane-wave PAW DFT code. That relaxed the cell's atoms again at its volume, to 0.003 eV/Å, and found its force constants by perturbation theory, at 500 eV and Γ. They were interpolated to 4×4×4 wavevectors, with the long-ranged forces of the Born charges. A mode's diffusivity sums its couplings to the others by the heat flux, and we gave that sum's delta function a Gaussian's standard deviation of 0.93 meV, which is four spacings of the lower half of the modes. The modes have Bose–Einstein statistics, and the structure is frozen at every temperature. Anharmonicity, the long free paths of sound waves, any electrons' heat and a film's interfaces are left out.", "known_error": "It usually reads low, and it failed its check on films. For about 55 bulk oxide glasses at room temperature, it gave a median 0.8 of the measured value, and 0.65 to 1.1 for eight in ten. About a quarter of those were measured as diffusivities, which we multiplied by our own heat capacities. For 19 oxide and nitride films the median was 0.8 too, but that range was 0.5 to 1.6, and it predicted the changes between one laboratory's films no better than assuming none. In–Zn and In–Ga–Zn oxides read 0.45 to 0.75, and no oxide of Hf or Zr could be checked. Other temperatures are nearly unchecked, and the cold values can be much lower still, as Si₃N₄'s was at 100 K.", "at_300_k_w_per_m_k": 0.503, "along_x_y_and_z_at_300_k_w_per_m_k": [0.478, 0.504, 0.528], "by_temperature_w_per_m_k": {"100 K": 0.253, "150 K": 0.349, "200 K": 0.42, "250 K": 0.469, "300 K": 0.503, "400 K": 0.545, "500 K": 0.567, "600 K": 0.58}}, "dielectric_response": {"method": "Perturbation theory in r²SCAN+rVV10 by our DFT code, on a shifted 2×2×2 mesh, with the ions' part from the harmonic modes at Γ. One soft mode can dominate that part in a cell.", "known_error": "These weren't themselves checked against measurements. In 356 oxide cells both constants were a median 2% above those of a method in VASP, whose static constant erred by about 25% against measured oxides. That one was 1.6 to 1.8 times too high for five of nine films with much La or Zr, and only 0.4 to 0.6 of the four highest measured constants, those of Nb₂O₅, SrTa₂O₆, LaLuO₃ and a bismuth borate.", "electronic_dielectric_constant": 4.49, "static_dielectric_constant": 21.2, "mean_born_charges_e": {"O": -2.59, "Pb": 2.9, "Zr": 4.9}}, "run_times": ["r²SCAN+rVV10 relaxation, perturbation theory with a field and Allen–Feldman sums in our DFT code (98 atoms): 849 s on 16 vCPUs (AMD EPYC)."]}